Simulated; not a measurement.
{"formula": "Bi2O3", "space_group": "R-3c", "property": "lattice thermal conductivity", "of": {"temperature_K": 300}, "method": {"name": "harmonic phonons by finite displacements in r²SCAN", "program": "Our DFT code for the forces and phonopy 4.13 for the interpolation, with our own scripts for the force constants and sums", "known_error": "In our tests of r²SCAN, 11 of 136 crystals with a measured structure had an imaginary mode, and in 7 crystals whose lowest mode was at 20i to 73i cm⁻¹, VASP's lay within 9 cm⁻¹ of it."}, "notes": ["Wavevectors q are in the reciprocal axes of the conventional cell.", "The vibrations are calculated without spin–orbit coupling, which can shift them with such heavy atoms.", "The remaining notes are on the crystal's structure and ground state.", "With spin–orbit coupling a gap in r²SCAN is usually too narrow, so it needn't be nearer the real one than the gap without."], "values": {"conductivity_W_per_m_K": null}, "structure": {"cell": {"a": 6.368, "c": 13.802}, "sites": [["Bi", "12c", 0, 0, 0.1352], ["O", "18e", 0.2495, 0, 0.25]], "relaxed_in": "r²SCAN", "starting_structure": "a calculated one from the Alexandria database"}, "ground_state": {"method": "r²SCAN", "program": "our DFT code", "energy_above_hull_meV_per_atom": 44, "magnetic_order": "none"}, "notes_on_the_results": {"notes": ["No conductivity was calculated, since the Boltzmann equation needs every phonon to be real.", "There are imaginary modes at 1 of the 5 wavevectors that were calculated. The lowest calculated mode is 14i cm⁻¹ at q = (1/3, 0, 1/3). It has 82% of its kinetic energy on Bi and 18% on O, and moves the atoms mostly perpendicular to c. O moves furthest. So the crystal would probably distort at 0 K, unless zero-point motion prevents it. Heat can make such a structure stable, which harmonic phonons can't show. The interpolation between the waves goes down to 32i cm⁻¹, which may be its own error.", "The remaining notes are on the crystal's structure and ground state.", "The crystal lies 44 meV per atom above another structure of this formula, a measured one (COD 1526458) in space group P2_1/c.", "Without spin–orbit coupling, a wide gap in r²SCAN of an oxide of Bi is typically within about 10% of the measured edge of absorption."]}, "run_times": {"this_property": ["Our DFT code, r²SCAN single point, 8 runs (10 atoms): from 10 s to 26 s (both of those: 128 k-points) on 4 vCPUs (Intel Xeon), summing to 3.0 min.", "Our DFT code, r²SCAN single point, 35 runs: from 8 s (20 atoms, 64 k-points) to 32 s (30 atoms, 30 k-points) on 16 vCPUs, summing to 7.5 min.", "Our DFT code, r²SCAN DFPT permittivity and Born charges with their ground state (10 atoms, 4×4×4 k-mesh, further k-points of its own for the field's response): 18 s on 4 vCPUs (Intel Xeon).", "phonopy, phonon spectrum and thermal properties from given force constants (10 atoms): 2 s on 4 vCPUs (AMD EPYC).", "phonopy, phonon density of states from given force constants (10 atoms): 2 s on 4 vCPUs (AMD EPYC).", "Together these used 2.2 vCPU-hours."]}}